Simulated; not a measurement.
{"property": "capture of carriers at a defect's level", "host": "α-quartz SiO₂", "formula": "SiO2", "space_group": "P3_221", "defect": "P on a site of Si next to a vacancy of O", "symbol": "P_Si–v_O", "level": "(0/-1)", "series": ["Capture at the levels of P_Si–v_O in α-quartz SiO₂", "Capture at the (0/-1) level of P_Si in α-quartz SiO₂, alone and with a neighbouring defect", "Capture at the (0/-1) level of v_O in α-quartz SiO₂, alone and with a neighbouring defect"], "method": "Every value is calculated by DFT, and not measured, in our plane-wave PAW DFT code. Each is under its method's name: the screened hybrid HSE06; DD-r²SCAN, which is r²SCAN with a share of 1/ε∞ = 0.417 of unscreened exact exchange; the middle-range hybrid HISS; or plain r²SCAN, whose gap is too narrow. The cell has 144 sites, on r²SCAN's lattice, with one mean-value k-point and smooth cutoffs centred on 510 eV (HSE06 and HISS) and 540 eV (DD-r²SCAN and r²SCAN). Each charge's start came from a search of many sites, shapes and spins in r²SCAN and HSE06, on an earlier build. HSE06 relaxed those starts. To find two states that a downhill path joins, one charge's structure is then given the other charge and relaxed. Each method relaxed both states at those spins, and followed each along the line through the minima, with closed shells kept unpolarised. Lower electronic states were searched for at both minima's structures, and not at the other points. The points take a looser SCF tolerance than the default, which moved a test's energy by under 0.2 meV. Where the carrier leaves its orbital on the defect, the difference of the two curves is extended as a straight line. Levels have Kumagai and Oba's correction (Phys. Rev. B 89, 195205), and count from that method's own band edges. The ions beyond the cell are added, as a second vibration that a point charge displaces, to the relaxation energies, Huang–Rhys factors, light, barriers and cross-sections. Cross-sections follow Alkauskas, Yan and Van de Walle (Phys. Rev. B 90, 075202), on each method's anharmonic curves. All take HSE06's electron–phonon coupling with the bands within 26 meV of the edge, uncorrected for the cell's charge, and a point charge's Sommerfeld factor at HSE06's harmonic mean mass. That analysis is by our own code. There is no spin–orbit coupling, dispersion term, vibrational entropy or narrowing of the gap by vibrations.", "lab_check": {"result": "This kind missed most of the marks that were set before it was compared with measurements. Only its levels passed. The figures are HSE06's, mostly for Si, Ge and GaN, and no gate oxide or silicon nitride was checked.", "levels": "Passed in HSE06 and DD-r²SCAN, and missed in the other two. 55 of 57 were found, and missed by 0.13 eV on average (10% of the gap), and by up to 0.67. DD-r²SCAN's missed by 0.13, HISS's by 0.18 and r²SCAN's by 0.28. Differences within a host missed by 0.14 eV, which is 90% of their mean size, though those over 0.2 eV had the right sign in 93% of pairs. The only three in oxides (Ga₂O₃ and ZnO) were all about 0.4 eV too shallow (34 to 71% of their depth). HSE06's gaps of GaN and AlN are 8% too narrow, and the other hybrids' 5 to 16% too wide. Oxides' gaps may be further off.", "relaxation_energies": "Missed. 20 were too large by 0.17 eV on average (53% of the measured mean), as an offset and not a factor, and the other hybrids' were larger still. In GaN about 0.07 eV of that comes from how the measured ones are defined. Changes within a host were good to 28%, and those over 0.1 eV had the right sign in 96% of pairs. Ten phonon energies were 37% too low, largely as they leave out the ions beyond the cell.", "light": "Missed. All 16 energies were too low, by 0.45 eV on average (17%; DD-r²SCAN's missed by 12% and HISS's by 11%) and by up to 1.3 in ZnO, though changes over 0.2 eV within a host all had the right sign. Ten widths in GaN were within 11% on average, but their order was unreliable.", "cross_sections": "Missed badly. 30 of 44 got a value. The 16 that release under three times their relaxation energy were off by a median factor of 10, and by up to 10⁵. The other 14 were off by a median factor of about 6,000, and by up to 10¹⁰ or more, nearly all too low, as were all 7 at attractive centres.", "barriers": "Missed. The cross-sections' own had a value for only 11, which missed by 0.02 eV on average, or as much as their size. Of the 16 classical barriers on the curves, 8 were under 0.1 eV, and the rest were 0.12 to 2.3 eV. So a high barrier or a small cross-section here doesn't show that the real capture is slow."}, "known_error": "A random sample, of 69 levels of 25 defects, was repeated in HSE06 in a cell about twice as large, at one k-point. In gaps over 2 eV the levels moved by 0.3% of the gap on average, the relaxation energies by 1.5% of their mean and the barriers by 5% of theirs. In narrower gaps those were 1.3%, 7% and 27%, the last mostly in a few cases. Cross-sections typically moved under twofold, but at worst by over 10⁵ (in Ge). By the later, fuller set of those repeats, about one in nine distances between the minima, and one in seven Huang–Rhys factors, moved by 10% or more. Searching 26 crossings in all coordinates changed their barriers by about 20% of their mean, and lowered 5 by over 0.1 eV. In a small cell, VASP's HSE06 repeated 172 sums of the two relaxation energies to 0.3% of their mean in the wider gaps, and to 0.5% in the narrower. In one more it ended in another electronic state, and was 55% higher. A barrier that rests on an extended curve is rough. Searching 61 defects again, with three times the random moves, found a lower state at 7 of their 183 stable charges (4%).", "definitions": "Q is the mass-weighted distance along the straight line from the higher charge's minimum (x = 0) to the lower's (x = 1). A charge's relaxation energy is its energy at the other's structure above its own minimum. Its phonon energy is from the cell's curvature along Q about that minimum, and its Huang–Rhys factor counts the phonons in its relaxation. A barrier on the curves is the least classical energy at which the two states meet, with the carrier at its band's edge. Tunnelling or a crossing off the line can make a real activation energy far lower, and a repulsive centre's field adds to it. Marcus's is (released − λ)²/4λ, for the mean relaxation energy λ, where the two are within twofold. A capture is inverted if it releases more than the final charge's relaxation energy. Light's energies are vertical ones, between the level and that band's edge. They're given where they lie in the gap and both charges keep the carrier on the defect, and don't show that it glows. A width is at half height, for a Gaussian. It takes one vibration along the line for all those in the cell, and so is narrower than they would give wherever soft and stiff ones both take part. A cross-section is for direct capture by many phonons alone, into one final structure, and is the coefficient over √(3kT/m), with the density-of-states mass. It leaves out capture through excited or hydrogen-like states, other vibrations, Auger capture and light, so a real one can be far larger. The carrier is taken to be in its band, though many oxides trap holes by themselves. A host's atom between the sites, with an empty site beside it, has sometimes just swung aside by about 1 Å, with its bonds whole. A small v is a vacancy.", "notes_with_values_in_HSE06_unless_they_name_another_method": ["Some of these results are doubtful; see the notes after them."], "band_gap_eV": {"HSE06": 7.82, "DD-r²SCAN": 10.58, "HISS": 8.97, "r²SCAN": 6.61}, "level_above_valence_band_eV": {"HSE06": 6.13, "DD-r²SCAN": 8.1, "HISS": 7.02, "r²SCAN": 5.3}, "distance_between_the_minima_u½Å": {"HSE06": 2.93, "DD-r²SCAN": 3.05, "HISS": 3.24, "r²SCAN": 2.65}, "longest_move_of_an_atom_Å": {"HSE06": 0.35, "DD-r²SCAN": 0.35, "HISS": 0.38, "r²SCAN": 0.31}, "part_of_each_relaxation_energy_from_ions_beyond_the_cell_eV": 0.33, "states": [{"charge": 0, "net_spin_μB": 1, "structure_in_HSE06": "One P lies 0.46 Å from a 4-fold site of Si, with 3 O at 1.59 to 1.63 Å. A 2-fold site of O is empty, 1.29 Å from the P.", "relaxation_energy_eV": {"HSE06": 1.39, "DD-r²SCAN": 1.45, "HISS": 1.46, "r²SCAN": 1.37}, "phonon_energy_meV": {"HSE06": 32, "DD-r²SCAN": 31, "HISS": 29, "r²SCAN": 34}, "Huang_Rhys_factor": {"HSE06": 36.0, "DD-r²SCAN": 39.0, "HISS": 41.0, "r²SCAN": 33.0}}, {"charge": -1, "net_spin_μB": 0, "structure_in_HSE06": "One P lies 0.52 Å from a 4-fold site of Si, with 3 O at 1.64 to 1.72 Å. A 2-fold site of O is empty, 1.39 Å from the P.", "relaxation_energy_eV": {"HSE06": 1.51, "DD-r²SCAN": 1.57, "HISS": 1.6, "r²SCAN": 1.45}, "phonon_energy_meV": {"HSE06": 35, "DD-r²SCAN": 35, "HISS": 33, "r²SCAN": 38}, "Huang_Rhys_factor": {"HSE06": 36.0, "DD-r²SCAN": 38.0, "HISS": 41.0, "r²SCAN": 32.0}}], "electron_capture": {"reaction": "P_Si–v_O(0) + e⁻ → P_Si–v_O(-1)", "centre": "neutral", "energy_released_eV": {"HSE06": 1.69, "DD-r²SCAN": 2.48, "HISS": 1.95, "r²SCAN": 1.31}, "barrier_on_the_curves_eV": {"HSE06": 0.01, "HISS": 0.02, "r²SCAN": 0.0}, "Marcus's_barrier_eV": {"HSE06": 0.01, "DD-r²SCAN": 0.16, "HISS": 0.03, "r²SCAN": 0.0}, "emitted_light_eV": {"HSE06": 0.18, "DD-r²SCAN": 0.91, "HISS": 0.35}, "its_width_at_0_K_eV": {"DD-r²SCAN": 0.67}, "absorbed_light_that_frees_the_carrier_eV": {"HSE06": 3.08, "DD-r²SCAN": 3.92, "HISS": 3.41, "r²SCAN": 2.68}, "direct_multiphonon_cross_section_at_300_K_cm²": {"HSE06": 2.8e-15, "DD-r²SCAN": 1.7e-16, "HISS": 2.5e-15, "r²SCAN": 2.3e-15}, "its_range_among_the_hybrids_in_decades": 1.2, "in_HSE06": {"coupling_eV_per_u½Å": 0.017, "coupling_taken_at": "P_Si–v_O(-1)", "Sommerfeld_factor_at_300_K": 1.0, "coefficient_at_300_K_cm³_per_s": 4.7e-08, "cross_section_cm²": {"150 K": 4.2e-15, "450 K": 2.2e-15}, "its_activation_energy_near_300_K_eV": -0.02}}, "hole_capture": {"reaction": "P_Si–v_O(-1) + h⁺ → P_Si–v_O(0)", "centre": "attractive", "energy_released_eV": {"HSE06": 6.13, "DD-r²SCAN": 8.1, "HISS": 7.02, "r²SCAN": 5.3}, "barrier_on_the_curves_eV": {"HSE06": "over 2.5", "DD-r²SCAN": "over 2.5", "HISS": "over 2.5", "r²SCAN": "over 2.5"}, "Marcus's_barrier_eV": {"HSE06": "over 2.5", "DD-r²SCAN": "over 2.5", "HISS": "over 2.5", "r²SCAN": "over 2.5"}, "emitted_light_eV": {"HSE06": 4.74, "DD-r²SCAN": 6.66, "HISS": 5.57, "r²SCAN": 3.93}, "its_width_at_0_K_eV": {"HSE06": 0.64, "DD-r²SCAN": 0.64, "HISS": 0.63, "r²SCAN": 0.65}, "absorbed_light_that_frees_the_carrier_eV": {"HSE06": 7.64, "DD-r²SCAN": 9.67, "HISS": 8.63}, "doubts_on_the_cross_section": "In HSE06 the capture releases over three times its relaxation energy, where one vibration gives far too little, and other routes usually take over. An attractive centre often captures much faster through its hydrogen-like states.", "direct_multiphonon_cross_section_at_300_K_cm²": {"HSE06": "under 1e-24", "DD-r²SCAN": "under 1e-24", "HISS": "under 1e-24", "r²SCAN": "under 1e-24"}, "in_HSE06": {"coupling_eV_per_u½Å": 0.0083, "coupling_taken_at": "P_Si–v_O(0)", "Sommerfeld_factor_at_300_K": 63.0}}, "agreement_between_methods": {"the_level_lies": {"in the gap's upper half": "HSE06, DD-r²SCAN, HISS and r²SCAN"}, "the_lower_barrier_on_the_curves_is": {"the electron's": "HSE06, DD-r²SCAN, HISS and r²SCAN"}, "the_electron's_capture_is": {"inverted": "HSE06, DD-r²SCAN and HISS", "not inverted": "r²SCAN"}, "the_hole's_capture_is": {"inverted": "HSE06, DD-r²SCAN, HISS and r²SCAN"}, "range_of_λ_among_the_hybrids_as_percent_of_its_mean": 5}, "atoms_in_HSE06": {"orbital_that_takes_the_carrier": "By Löwdin's projections at x = 0.5 and one k-point, which can make like atoms differ, it has 43% on Si1 (mostly s), 29% on P1 (mostly p), 8% on O3 (mostly p) and 7% on O6 (mostly p), and 1% on the half of the atoms that is furthest from the defect.", "bonds_and_near_distances_that_change_most_Å_from_0_to_-1": ["O3–P1 1.635 → 1.718", "Si1–P1 2.622 → 2.694", "O5–Si1 1.635 → 1.698", "Si1–O6 1.643 → 1.704", "O4–Si1 1.641 → 1.700", "O1–P1 1.595 → 1.640", "O2–P1 1.602 → 1.641"], "shortest_distances_between_a_vacancy's_neighbours_Å": ["Si–P 2.62 → 2.69 (3.06 in the perfect crystal)"], "columns": "atom | place at x = 0, in Å from the defect's middle | move to x = 1, in Å | moments at x = 0 and 1, in μB | Bader charges likewise", "nearest_atoms": ["P1 | 0.32 0.11 -0.55 | 0.04 -0.12 -0.10 | 0.30 0.00 | 2.39 2.15", "Si1 | -1.66 0.26 1.16 | 0.10 0.04 0.06 | 0.37 0.00 | 2.53 2.01", "O1 | 1.64 0.45 0.27 | 0.06 -0.02 -0.09 | 0.02 0.00 | -1.64 -1.64", "O2 | 0.01 1.56 -1.15 | -0.01 -0.06 -0.03 | 0.01 0.00 | -1.63 -1.63", "O3 | 0.95 -0.54 -1.91 | 0.24 0.16 -0.20 | 0.09 0.00 | -1.62 -1.61", "O4 | -2.16 -1.17 1.79 | -0.10 0.04 -0.01 | 0.03 0.00 | -1.68 -1.69", "O5 | -2.75 0.66 0.02 | 0.02 0.04 0.04 | 0.02 0.00 | -1.68 -1.68", "O6 | -1.80 1.34 2.39 | -0.15 0.03 0.09 | 0.08 0.00 | -1.68 -1.69", "O7 | 2.73 -1.29 -3.63 | 0.13 -0.09 -0.10 | 0.01 0.00 | -1.67 -1.67"]}, "curves_in_HSE06": {"columns": "x | Q in u½Å | the cell's energy in eV above its own minimum, of P_Si–v_O(0) | of P_Si–v_O(-1). Brackets mark a point that the curve leaves out, as one charge's electrons are changing their state there or before it, and a dash one that wasn't obtained.", "points": ["-1.68 | -4.93 | 2.549 | –", "-1.20 | -3.53 | 1.382 | (4.096)", "-0.77 | -2.27 | 0.590 | (3.158)", "-0.37 | -1.07 | 0.135 | 2.095", "0.00 | 0.00 | 0.000 | 1.176", "0.25 | 0.73 | 0.065 | 0.676", "0.50 | 1.47 | 0.262 | 0.306", "0.75 | 2.20 | 0.594 | 0.077", "1.00 | 2.93 | 1.062 | 0.000", "1.34 | 3.92 | 1.904 | 0.143", "1.69 | 4.95 | 3.039 | 0.600", "2.05 | 6.02 | 4.467 | 1.396", "2.44 | 7.16 | 6.249 | 2.592"]}, "host_crystal": {"primitive_cell_Å": ["4.9192 0.0000 0.0000", "-2.4596 4.2602 0.0000", "0.0000 0.0000 5.4160"], "supercell_matrix": [[-2, 1, 0], [-2, -3, 0], [2, 1, 2]], "nearest_image_Å": 13, "means_over_directions_in_r²SCAN": {"optical_permittivity": 2.4, "static_permittivity": 4.5, "mean_longitudinal_optical_phonon_meV": 124}, "masses_of_one_band_and_valley_in_HSE06": {"electron": {"density_of_states": 0.49, "harmonic_mean": 0.49}, "hole": {"density_of_states": 4.2, "harmonic_mean": 3.0}}}, "notes_on_the_results": {"notes_with_values_in_HSE06_unless_they_name_another_method": ["This P_Si–v_O(-1) lies 0.05 eV above the lowest that was found at that charge. The level between the two charges' lowest states is at 6.09 eV from the valence band's edge.", "When the lowest P_Si–v_O(-1) was given a hole, it relaxed to a state 1.59 eV above the lowest P_Si–v_O(0).", "A level that involves a strongly relaxed state can depend on the cell. "]}, "run_times": ["HSE06 relaxation and search for lower electronic states in our DFT code, 4 runs (143 atoms): 19 to 26 s each on one H200.", "HSE06 in our DFT code: both charges' relaxations, the points of both curves, and the searches for lower electronic states (143 atoms): 121 s on one H200.", "HSE06 relaxation of the perfect supercell, and band edges in the primitive cell, in our DFT code (144 atoms): 15 s on one H200.", "HSE06 electron–phonon couplings with the band edges in our DFT code (143 atoms): 93 s on one H200.", "DD-r²SCAN in our DFT code: both charges' relaxations, the points of both curves, and the searches for lower electronic states (143 atoms): 187 s on one H200.", "DD-r²SCAN relaxation of the perfect supercell, and band edges in the primitive cell, in our DFT code (144 atoms): 14 s on one H200.", "HISS in our DFT code: both charges' relaxations, the points of both curves, and the searches for lower electronic states (143 atoms): 159 s on one H200.", "HISS relaxation of the perfect supercell, and band edges in the primitive cell, in our DFT code (144 atoms): 24 s on one H200.", "r²SCAN in our DFT code: both charges' relaxations, the points of both curves, and the searches for lower electronic states (143 atoms): 362 s on 32 vCPUs (AMD EPYC).", "r²SCAN relaxation of the perfect supercell, and band edges in the primitive cell, in our DFT code (144 atoms): 10 s on 32 vCPUs (AMD EPYC)."]}